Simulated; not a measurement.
{"formula": "Sr2GaGeN", "space_group": "P2_1/m", "property": "band gap", "method": {"name": "HSE06, without phonons or spin–orbit coupling, but for the values that name the coupling", "program": "dft"}, "notes": ["HSE06's band edges were sought on its k-mesh, at points where the ground state's bands lie at or near their edges, and where its own levels pointed to a narrower gap. So a place that symmetry doesn't fix is usually taken from those bands, and is only rough.", "Coordinates of k are in the reciprocal axes of the conventional cell."], "structure": {"cell": {"a": 6.914, "b": 4.065, "c": 8.769, "beta": 108.61}, "sites": [["Sr", "2e", 0.1871, 0.25, 0.3778], ["Sr", "2e", 0.2017, 0.25, 0.9662], ["Ga", "2e", 0.5351, 0.25, 0.7531], ["Ge", "2e", 0.6748, 0.25, 0.2986], ["N", "2e", 0.8223, 0.25, 0.8292]], "relaxed_in": "r²SCAN", "starting_structure": "a calculated one from the Materials Project"}, "values": {"band_gap_eV": 0.5, "gap_type": "indirect", "valence_top_at": "Γ", "conduction_bottom_at": "near k = (0.5, 0.48, −0.5)", "least_direct_gap_eV": 1.18, "least_direct_gap_at": "near k = (0.06, 0, 0)", "band_gap_with_spin_orbit_eV": 0.5}, "ground_state": {"method": "r²SCAN", "program": "dft", "energy_above_hull_meV_per_atom": 0, "band_gap_eV": 0.22, "magnetic_order": "none"}, "notes_on_the_results": {"notes": ["Spin–orbit coupling doesn't change the gap in r²SCAN on this structure, and so is taken not to change HSE06's."], "on_the_method": {"known_error": "In our tests on 27 semiconductors to which it gave under 1 eV, HSE06 missed the measured gap by 0.2 eV on average."}}, "run_times": {"this_property": ["HSE06 single point with band energies (10 atoms, 72 k-points, bands at 3 k-points): 82 s on 16 vCPUs (AMD EPYC).", "r²SCAN+SOC single point with band energies (10 atoms, 60 k-points, with a search for the band edges): 2.8 min on 16 vCPUs (AMD EPYC).", "Together these used 67 vCPU-minutes.", "Of these, the runs added for a study of the band edges with spin–orbit coupling used 45 vCPU-minutes."]}}